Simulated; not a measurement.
{"formula": "BaAu2Bi2", "space_group": "P4/nmm", "property": "Mössbauer parameters", "of": {"nucleus": "197Au"}, "method": {"name": "r²SCAN+rVV10", "program": "dft", "known_error": "Those of linear gold(I) were 11 to 38% too small, and those of square-planar gold(III) up to 1.9 mm/s off, most of all where the measured one is near zero."}, "notes": ["Spin–orbit coupling is left out, which can move the gradients at and beside Au and Bi. In our tests it moved some heavy elements' by next to nothing, and Bi's in Bi₂Se₃ by over half.", "The line was fitted to shifts from −1.47 to +2.45 mm/s, so one outside that range may be further off."], "values": {"sites": {"Au1": {"isomer_shift_mm_per_s": null, "quadrupole_splitting_mm_per_s": -0.56, "Vzz_1e21_V_per_m2": -5.31, "asymmetry": 0, "Vzz_axis": "along c"}, "Au2": {"isomer_shift_mm_per_s": null, "quadrupole_splitting_mm_per_s": -0.65, "Vzz_1e21_V_per_m2": -6.15, "asymmetry": 0, "Vzz_axis": "along c (towards a neighbouring Bi)"}}}, "structure": {"origin_choice": 2, "cell": {"a": 5.019, "c": 11.336}, "sites": [["Ba", "2c", 0.25, 0.25, 0.2343], ["Au", "2a", 0.75, 0.25, 0], ["Au", "2c", 0.25, 0.25, 0.6313], ["Bi", "2b", 0.75, 0.25, 0.5], ["Bi", "2c", 0.25, 0.25, 0.8753]], "relaxed_in": "r²SCAN+rVV10", "starting_structure": "a calculated one from the Open Quantum Materials Database"}, "ground_state": {"method": "r²SCAN+rVV10", "program": "dft", "energy_above_hull_meV_per_atom": 12, "magnetic_order": "none"}, "notes_on_the_results": {"notes": ["The parameters are for atoms at rest. Velocities are for the γ ray of 77.3 keV. The splitting has the sign of eQVzz, for the ground level's tabulated quadrupole moment Q of +547 mb (Stone, IAEA, INDC(NDS)-0833, 2021). A site's number counts its element's sites in the structure's order.", "At Au1 the isomer shift comes out as +2.54 mm/s.", "At Au2 the isomer shift comes out as +2.65 mm/s.", "By Löwdin's projections in the DFT code, Au1's d orbitals hold 9.72 electrons, and dxy + dx²−y² − (dxz + dyz)/2 − dz² is +0.01, with z along the axis of Vzz; Au2's d orbitals hold 9.68 electrons, and dxy + dx²−y² − (dxz + dyz)/2 − dz² is 0.00, with z along the axis of Vzz. These counts move charge from anions to cations, so they compare only between sites with like neighbours, and to about 0.03 electron. A positive imbalance makes Vzz more positive, but uneven p orbitals, which aren't counted, often outweigh it.", "The isomer shift is against a source in Pt, from the density at the nucleus by a straight line that is fitted to the measured shifts of 12 sites. It misses those by nearly a fifth of their range, so the shift isn't given as a value.", "The remaining notes are on the crystal's structure and ground state.", "The crystal lies 12 meV per atom above another structure of this formula, one built by analogy in space group P2_1/m."]}, "run_times": {"this_property": ["r²SCAN+rVV10 single point with electric field gradients (10 atoms, 1,280 k-points): 2.1 min on 4 vCPUs (Intel Xeon).", "r²SCAN+rVV10 single point with electric field gradients on a coarser k-mesh as a check (10 atoms, 648 k-points): 35 s on 4 vCPUs (Intel Xeon).", "r²SCAN+rVV10 single point (10 atoms, 294 k-points): 52 s on 4 vCPUs (Intel Xeon).", "Together these used 14 vCPU-minutes."]}}